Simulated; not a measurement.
{"formula": "TiVSe2I2", "space_group": "Imm2", "property": "orbital make-up of the electronic states", "method": {"name": "r²SCAN+rVV10, with Löwdin's projections of the states", "program": "our DFT code", "known_error": "In our tests on 61 crystals, our DFT code and VASP agreed within 0.05 eV on a centre and 1 point on a share nine times in ten, but another choice of orbitals often changes a share by 10 to 60% of itself, and typically moves a centre by 0.1 eV, or by 0.3 for an early metal's d and 0.7 for a metal's p."}, "notes": ["Our DFT code projects the states on free atoms' orbitals, made orthogonal by Löwdin's method, and our own script averages over energy, so counts and shares are approximate.", "A shell's centre is the mean energy of the middle 80% of its filled states, over all its element's atoms, and its marks are the means around their 10% and 90% points. Its count includes its share of the bonds, so a formally empty shell has one too.", "Energies are from the valence-band top, and states are counted down to −17 eV. A shell may have gaps between its marks, so its centre is a mean and needn't be a level. Weight in a distant band can pull a mark far out, and the centre too.", "The shares of the highest filled and the lowest empty state are means over any states that are degenerate with them. Those within 0.3 eV can differ, since a flatter band nearby can outweigh that state.", "The rest of the states lies in shells that aren't named, such as most elements' outer s, or in no orbital, as between the atoms. Most metals' empty p shells aren't projected on, so their neighbours' counts and shares take in part of that weight.", "These states are calculated without spin–orbit coupling, which would split I 5p and Se 4p.", "The remaining notes are on the crystal's structure and ground state.", "Without a U, the gap in r²SCAN+rVV10 of a compound with moments on an open d shell can be several times too narrow.", "r²SCAN+rVV10 can choose the wrong magnetic order, or give one to a crystal that really has none."], "values": {"filled_shells": {"Ti 3d": {"electrons_per_atom": 2.7, "centre_eV": -2.32, "lower_mark_eV": -6.1, "upper_mark_eV": -0.2}, "V 3d": {"electrons_per_atom": 3.7, "centre_eV": -1.82, "lower_mark_eV": -4.3, "upper_mark_eV": -0.5}, "Se 4p": {"electrons_per_atom": 4.5, "centre_eV": -3.0, "lower_mark_eV": -4.7, "upper_mark_eV": -1.7}, "I 5p": {"electrons_per_atom": 5.3, "centre_eV": -3.25, "lower_mark_eV": -4.9, "upper_mark_eV": -1.6}}, "shares_within_0.3_eV_of_the_valence_band_top_percent": {"Ti 3d": 73, "V 3d": 13, "Se 4p": 7, "I 5p": 4, "the rest": 3}, "shares_within_0.3_eV_of_the_conduction_band_bottom_percent": {"V 3d": 75, "Se 4p": 14, "Ti 3d": 5, "I 5p": 5, "the rest": 1}, "shares_of_the_highest_filled_state_percent": {"Ti 3d": 78, "Se 4p": 10, "V 3d": 7, "I 5p": 4, "the rest": 1}, "shares_of_the_lowest_empty_state_percent": {"V 3d": 77, "Se 4p": 15, "Ti 3d": 3, "I 5p": 3, "the rest": 2}, "other_spins_edge_below_the_valence_band_top_eV": 0.78, "other_spins_edge_above_the_conduction_band_bottom_eV": 0.34, "top_and_bottom_have_opposite_spins": false}, "structure": {"cell": {"a": 7.6, "b": 7.67, "c": 10.869}, "sites": [["Ti", "4d", 0, 0.2062, 0], ["V", "4c", 0.2116, 0, 0.2152], ["Se", "4c", 0.2484, 0, 0.9803], ["Se", "4d", 0, 0.25, 0.2248], ["I", "4c", 0.2502, 0, 0.4758], ["I", "4d", 0, 0.2572, 0.7295]], "relaxed_in": "r²SCAN+rVV10", "starting_structure": "a calculated one, made by putting other elements into a structure from the Materials Project or the Crystallography Open Database and relaxing it with the learned potential PET-OMat"}, "ground_state": {"method": "r²SCAN+rVV10", "program": "our DFT code", "energy_above_hull_meV_per_atom": 16, "magnetic_order": "ferromagnetic"}, "run_times": {"this_property": ["Our DFT code, r²SCAN+rVV10 single point with density of states (12 atoms, 5×5×5 k-mesh, 9×9×9 k-mesh for the density of states, spin-polarised): 2.5 min on 16 vCPUs (Intel Xeon)."]}}